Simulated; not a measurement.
{"formula": "Mn3Cr3Te8", "space_group": "R-3m", "property": "relaxed structure and formation energy", "method": {"name": "r²SCAN+rVV10", "program": "dft"}, "notes": ["A learned potential took the relaxation's first steps, and DFT finished it. No distortion of lower symmetry was looked for, except any that an order of spins or orbitals brings, so the crystal may be unstable against one.", "The values with spin–orbit coupling rest on a further run, with no atom moved and the spins started along c. All the others leave it out.", "The hull is built from a list of measured and predicted phases of these elements, in the same method. Most of those were relaxed by a learned potential and then loosely by DFT, which in a few left the potential's cell as it was.", "In our tests the cohesive energies of 22 transition metals missed by 0.4 eV per atom on average, and a compound carries its elements' errors in proportion.", "The states at the Fermi level are averaged over about 0.1 eV.", "A label such as Mn1 counts that element's sites, in the structure's order.", "Our list of phases has no other structure of this formula, so none was compared.", "r²SCAN+rVV10 can give a metal moments that are too large, or that the real one lacks, and can choose the wrong order."], "caution": "Some of these results are doubtful; see the notes after them.", "values": {"formation_energy_eV_per_atom": -0.48, "energy_above_hull_meV_per_atom": 15, "cohesive_energy_eV_per_atom": 3.46, "band_gap_eV": 0.0, "states_at_fermi_level_per_eV_per_atom": 0.21, "unenhanced_sommerfeld_coefficient_mJ_per_K2_per_mol_of_atoms": 0.49, "density_g_per_cm3": 5.85, "volume_Å3_per_atom": 27.18, "magnetic_order": "ferromagnetic", "kind_of_order_is_decided_in_this_method": true, "net_moment_μB_per_formula_unit": 23.0, "formation_energy_with_spin_orbit_eV_per_atom": -0.473, "band_gap_with_spin_orbit_eV": 0.0, "states_at_fermi_level_with_spin_orbit_per_eV_per_atom": 0.2, "dimensions_of_bonding": 3, "is_polar": false, "nearest_neighbours_Å": {"Mn–Te": 2.68, "Cr–Te": 2.76}, "neighbours": {"Mn1": "6 Te at 2.80 Å [MnTe₆ octahedron, angles 85 to 95°]", "Mn2": "4 Te (3 at 2.68 and 1 at 2.70 Å) [MnTe₄ tetrahedron]", "Cr": "6 Te at 2.76 Å [CrTe₆ octahedron, angles 85 to 95°]", "Te1": "1 Mn at 2.70 Å and 3 Cr at 2.76 Å", "Te2": "2 Mn at 2.68 and 2.80 Å and 2 Cr at 2.76 Å"}, "lowest_mixture_of_other_formulas": [{"formula": "MnCr2Te4", "space_group": "Fd-3m", "share_of_atoms": 0.7, "formation_energy_eV_per_atom": -0.494, "structure_is_by_analogy": true}, {"formula": "MnTe", "space_group": "P4/nmm", "share_of_atoms": 0.171, "formation_energy_eV_per_atom": -0.568, "structure_is_from": "our own calculations"}, {"formula": "Mn2CrTe6", "space_group": "P-31m", "share_of_atoms": 0.129, "formation_energy_eV_per_atom": -0.409, "structure_is_from": "Alexandria"}], "energy_above_that_mixture_meV_per_atom": 15}, "structure": {"cell": {"a": 8.135, "c": 19.917}, "sites": [["Mn", "3a", 0, 0, 0], ["Mn", "6c", 0, 0, 0.3753], ["Cr", "9d", 0.5, 0, 0.5], ["Te", "6c", 0, 0, 0.2399], ["Te", "18h", 0.1546, 0.8454, 0.088]], "relaxed_in": "r²SCAN+rVV10", "before_relaxation": {"source": "a calculated one from the Alexandria database", "space_group": "R-3m", "cell": {"a": 8.171, "c": 19.951}, "sites": [["Mn", "3a", 0, 0, 0], ["Mn", "6c", 0, 0, 0.3754], ["Cr", "9d", 0.5, 0, 0.5], ["Te", "6c", 0, 0, 0.2397], ["Te", "18h", 0.1542, 0.8458, 0.0877]]}}, "notes_on_the_results": {"notes": ["Through its 6 Te, Mn1 shares edges with 6 Cr, and corners with 6 Mn (Mn–Te–Mn 121°). Through its 4 Te, Mn2 shares corners with 3 Mn (Mn–Te–Mn 121°) and 9 Cr. Through its 6 Te, Cr shares edges with 2 Mn and 4 Cr, and corners with 6 Mn.", "The formation energy is relative to antiferromagnetic δ-Mn (lower in r²SCAN+rVV10 than its usual form), antiferromagnetic bcc Cr and trigonal Te.", "The MnTe in the mixture lies 12 meV per atom below its usual form, which is in space group P6_3/mmc (COD 1537607).", "The relaxed crystal is itself among the listed phases, one from Alexandria.", "The Mn ions lie on a symmetry axis and, by a rough count from the net moment, may have their d level partly filled, and no run started from a Jahn–Teller distortion that alternates from ion to ion. So r²SCAN+rVV10 could have missed a gap that needs such a distortion, or an order of the orbitals or charges.", "Its electrons could fill whole bands, but these overlap the next by at least 0.87 eV."], "on_the_method": {"known_error": "On compounds with a large volume per atom in our tests, it missed measured formation enthalpies by 0.06 eV per atom and volumes by 1.7% on average. Its competing phases and elements may have used any of our builds. Put on one zero, their energies agreed within 0.13 meV per atom in nine of ten, but about one magnetic run in fifty ended in another state."}}, "run_times": {"relaxation_and_ground_state": ["The learned potential PET-OMat, first guess at the structure, which DFT may not use (14 atoms): 7 s on 4 vCPUs (AMD EPYC).", "r²SCAN+rVV10 single point (14 atoms, 3×3×3 k-mesh, spin-polarised): 16 s on 4 vCPUs (AMD EPYC).", "r²SCAN+rVV10 single point, 14 runs (spin-polarised): from 7 s (14 atoms, 108 k-points, light settings) to 35 s (28 atoms, 108 k-points) on 16 vCPUs (AMD EPYC), summing to 3.5 min.", "r²SCAN+rVV10 relaxation, 3 runs (spin-polarised): from 21 s (14 atoms, 5×5×5 k-mesh, 4 steps) to 58 s (28 atoms, 64 k-points, 5 steps) on 16 vCPUs (AMD EPYC), summing to 1.8 min.", "r²SCAN+rVV10 single point with band energies, 2 runs (14 atoms, 6×6×6 k-mesh, spin-polarised): 15 s (bands at 3 k-points) and 46 s (bands at 65 k-points) on 16 vCPUs (AMD EPYC).", "r²SCAN+rVV10 single point with density of states (14 atoms, 4×4×4 k-mesh, 8×8×8 k-mesh for the density of states, spin-polarised): 27 s on 16 vCPUs (AMD EPYC).", "r²SCAN+rVV10+SOC single point with density of states (14 atoms, 4×4×4 k-mesh, 8×8×8 k-mesh for the density of states): 67 s on 16 vCPUs (AMD EPYC).", "Together these used 2.1 vCPU-hours."]}}